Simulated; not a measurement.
{"formula": "PbCuVO4(OH)", "space_group": "Pnma", "property": "refractive index and optical absorption", "method": {"name": "r²SCAN by independent particles, moved to HSE06's gap, without excitons, local fields, phonons or spin–orbit coupling", "program": "dft", "known_error": "We have no test on magnets, and in our tests on 54 other crystals with direct gaps over 1.2 eV, it missed the refractive index measured below the gap by 3% on average."}, "notes": ["The onsets share the error of HSE06's gap. In our tests on nine magnetic oxides of copper, HSE06's gap was always wider than the measured one, by 1.4 eV on average.", "Coordinates of k are in the reciprocal axes of the conventional cell.", "The remaining notes are on the crystal's structure and ground state.", "r²SCAN can choose the wrong magnetic order, or give one to a crystal that really has none."], "caution": "Some of these results are doubtful; see the notes after them.", "values": {"refractive_index_at_long_wavelengths": 2.12, "electronic_permittivity": 4.48, "refractive_index_at_589_nm": 2.18, "refractive_index_at_589_nm_by_polarisation": {"along a": 2.16, "along b": 2.14, "along c": 2.23}, "birefringence_at_long_wavelengths": 0.083, "birefringence_at_589_nm": 0.087, "abbe_number": 24, "onset_of_direct_absorption_at_1_per_μm_eV": 3.7, "onset_above_band_gap_eV": 0.02, "onset_of_direct_absorption_at_10_per_μm_eV": 3.79, "direct_absorption_at_589_nm_per_μm": 0, "efficiency_of_an_ideal_solar_cell_0.5_μm_thick_by_direct_absorption_percent": 0.5}, "structure": {"cell": {"a": 7.729, "b": 6.05, "c": 9.199}, "sites": [["Pb", "4c", 0.1388, 0.25, 0.3313], ["Cu", "4a", 0, 0, 0], ["V", "4c", 0.1149, 0.25, 0.6993], ["O", "4c", 0.1381, 0.25, 0.062], ["O", "4c", 0.2884, 0.25, 0.5877], ["O", "4c", 0.4432, 0.25, 0.9125], ["O", "8d", 0.1113, 0.0052, 0.8035], ["H", "4c", 0.2485, 0.25, 1.0083]], "relaxed_in": "r²SCAN", "starting_structure": "a measured one from the Crystallography Open Database"}, "ground_state": {"method": "r²SCAN", "program": "dft", "energy_above_hull_meV_per_atom": 0, "magnetic_order": "antiferromagnetic"}, "notes_on_the_results": {"notes": ["Every transition is moved up by 2.11 eV, which makes the least direct gap 3.69 eV, as in HSE06. That is also its band gap, to within 0.02 eV.", "The transition across r²SCAN's least direct gap, at the zone-boundary point k = (0, 0.5, 0), is forbidden or nearly so: its Kane energy 2|p|²/m is under 0.01 eV. The first transition at that point whose mean Kane energy is 1 eV or more lies 3.00 eV higher. But absorption is strong just above that gap, so the transition across the least direct gap doesn't describe the edge.", "Some polarisation reaches 1 per μm at 3.69 eV, and at 3.81 eV all of them do, a spread of 0.11 eV. By axis, it is first reached at 3.69 eV along a, 3.81 eV along b and 3.70 eV along c.", "Up to 11 eV, the mean ε₂, smoothed by 0.1 eV, has peaks of 1.5 at 3.9 eV, 6.6 at 8.2 eV and 6.9 at 9.9 eV.", "The shift exceeds the gap that it corrects, so the strength of the absorption near the edge is uncertain. Where that absorption is strong, the index is uncertain too, even at long wavelengths. In a magnet one shift for all transitions is crude, and those within an ion's own shell, which colour many such crystals, are missing. If p, d or f levels of Pb form a band edge, spin–orbit coupling mixes them, which can brighten a weak or forbidden transition, though not one that parity forbids, and can shrink the spread between polarisations.", "The remaining notes are on the crystal's structure and ground state.", "Without a U, the gap in r²SCAN of a compound with moments on an open d shell can be several times too narrow."]}, "run_times": {"this_property": ["HSE06 single point with band energies (36 atoms, 24 k-points, bands at 4 k-points, spin-polarised): 68 s on 32 vCPUs (AMD EPYC).", "r²SCAN single point with independent-particle optics (36 atoms, 90 k-points, 45-point k-mesh for the optics, 272 bands, k·p interpolation between the k-points, spin-polarised): 1.8 min on 16 vCPUs (AMD EPYC).", "r²SCAN single point with independent-particle optics (36 atoms, 90 k-points, 1 k-point for the optics, 69 empty bands, spin-polarised): 1.7 min on 16 vCPUs (AMD EPYC).", "Together these used 91 vCPU-minutes."]}}